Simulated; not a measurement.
{"formula": "RbAuH4", "space_group": "C2/c", "property": "refractive index and optical absorption", "method": {"name": "r²SCAN by independent particles, moved to HSE06's gap, without excitons, local fields, phonons or spin–orbit coupling", "program": "dft", "known_error": "In our tests on 54 crystals with direct gaps over 1.2 eV, it missed the refractive index measured below the gap by 3% on average, while Abbe numbers were about a quarter too high, and absorption near the edge was often only half the measured."}, "notes": ["If p, d or f levels of Au form a band edge, spin–orbit coupling mixes them, which can brighten a weak or forbidden transition, though not one that parity forbids, and can shrink the spread between polarisations.", "Coordinates of k are in the reciprocal axes of the conventional cell.", "The remaining notes are on the crystal's structure and ground state.", "The gap in r²SCAN is typically 20 to 30% too narrow, by our tests."], "caution": "Some of these results are doubtful; see the notes after them.", "values": {"refractive_index_at_long_wavelengths": 1.77, "electronic_permittivity": 3.12, "refractive_index_at_589_nm": 1.81, "refractive_index_at_589_nm_by_polarisation": {"at 8° from c": 1.76, "along b": 1.82, "nearly perpendicular to the bc plane": 1.86}, "birefringence_at_long_wavelengths": 0.098, "birefringence_at_589_nm": 0.105, "abbe_number": 23, "onset_of_direct_absorption_at_1_per_μm_eV": 4.97, "onset_above_band_gap_eV": 0.4, "onset_of_direct_absorption_at_10_per_μm_eV": 5.08, "direct_absorption_at_589_nm_per_μm": 0, "efficiency_of_an_ideal_solar_cell_0.5_μm_thick_by_direct_absorption_percent": 0.0}, "structure": {"cell": {"a": 10.092, "b": 5.33, "c": 8.109, "beta": 108.58}, "sites": [["Rb", "4e", 0, 0.2167, 0.25], ["Au", "4c", 0.25, 0.25, 0], ["H", "8f", 0.0819, 0.2962, 0.929], ["H", "8f", 0.2247, -0.0006, 0.1016]], "relaxed_in": "r²SCAN", "starting_structure": "a calculated one, made by putting other elements into a structure from the Materials Project or the Crystallography Open Database and relaxing it with the learned potential PET-OMat"}, "ground_state": {"method": "r²SCAN", "program": "dft", "energy_above_hull_meV_per_atom": 35, "magnetic_order": "none"}, "notes_on_the_results": {"notes": ["Every transition is moved up by 0.63 eV, which makes the least direct gap 4.97 eV, as in HSE06. The band gap in HSE06 is 4.56 eV, and without phonons nothing is absorbed between the two.", "The transition across r²SCAN's least direct gap, at a point near k = (0.29, 0.31, −0.14), is weak: its Kane energy 2|p|²/m is 0.50 eV, as a mean over polarisations. The first transition at that point whose mean Kane energy is 1 eV or more lies 0.19 eV higher.", "Some polarisation reaches 1 per μm at 4.97 eV, and at 5.05 eV all of them do, a spread of 0.08 eV. The first polarisation lies at 25° from a and the last at 45° from c, 88° apart.", "Up to 12 eV, the mean ε₂, smoothed by 0.1 eV, has peaks of 4.9 at 6.0 eV and 2.1 at 9.9 eV.", "Spin–orbit coupling, which is left out, narrows the least direct gap by 0.10 eV, and may move the onsets by as much.", "The onsets share the error of HSE06's gap. In our tests on crystals other than halides to which it gave 4 to 6 eV, HSE06 missed 14 measured band gaps by 0.4 eV on average, nearly always too narrow, and 28 edges of absorption by as much, either way."]}, "run_times": {"this_property": ["HSE06 single point with band energies (12 atoms, 30 k-points, bands at 6 k-points): 11 s on 16 vCPUs (Intel Xeon).", "r²SCAN single point with independent-particle optics (12 atoms, 98 k-points, 74 bands, k·p interpolation between the k-points): 43 s on 4 vCPUs (Intel Xeon).", "r²SCAN single point with independent-particle optics (12 atoms, 98 k-points, 1 k-point for the optics, 24 empty bands): 15 s on 4 vCPUs (Intel Xeon).", "Together these used 6.8 vCPU-minutes."]}}